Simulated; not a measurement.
{"title": "On bare NiO(100), one Ni atom takes 2 acac", "sort": "removal by an acid", "process": "A model of a step in thermal atomic layer etching. Materials and reagents are varied systematically, so this pair needn't be a known or workable etch.", "surface": "bare NiO(100). The reacting atom is one of the top Ni atoms, chosen for its low coordination. It starts with 5 O as neighbours.", "notation": "Each energy is that of its equation's right side less the left, so it's negative where energy is released. What isn't in square brackets is a gas. acac is acetylacetonate.", "series": [{"series": "On oxides, a metal atom takes 2 acac", "what_changes": "the surface", "here": "bare NiO(100)"}, {"series": "On the (100) face of a rock-salt oxide, a metal atom takes 2 acac", "what_changes": "the compound", "here": "NiO"}, {"series": "On bare NiO(100), one Ni atom takes 2 of an anionic ligand", "what_changes": "the ligand", "here": "acac"}, {"series": "On bare NiO(100), one Ni atom takes one acac after another", "what_changes": "their number", "here": 2}, {"series": "On oxides, a metal atom takes as many acac as its valence", "what_changes": "the surface", "here": "bare NiO(100)"}], "method": {"slab": "The slab was cut from the crystal, at r²SCAN+rVV10's lattice, as a stoichiometric and nonpolar one whose ending the learned potential PET-MAD chose. Both its sides were relaxed in r²SCAN+rVV10 before its lowest atoms were held. Its ions start in high spin, in an antiferromagnetic order. The searches for lower electronic states keep that order, and no Hubbard U is used. For this record DFT relaxed all but the 64 held atoms of the slab's 160 (Ni₈₀O₈₀), in a periodic cell of 11.75 by 12.08 Å at 76° (1.38 nm²) that is 27.5 Å high.", "dft": "Plane-wave PAW DFT in our DFT code, with a cutoff of 570 eV (around which the plane waves fade out), the Γ point alone, Gaussian smearing of 0.02 eV and a dipole correction. Each gas is one molecule in a box, at the same cutoff. Structures were converged on r²SCAN+rVV10's own forces, to 0.03 eV/Å unless a doubt says otherwise, by our optimiser, in which a learned potential only chooses the next point. Each energy is then a single point with a search for lower electronic states, magnetic ones included. The values in HSE06-D3(BJ), rev-vdW-DF2, RPBE and ωB97M-V are such single points on r²SCAN+rVV10's structures, and not those methods' own minima or saddles. RPBE has no dispersion term, so can put a state that dispersion binds, as it does a large adsorbed molecule, far too high.", "search": "Each changed surface was searched with the potential PET-MAD-S 1.6, learned from r²SCAN without spin, with D3(BJ) added, in 432 to 528 relaxations from random starts, short hot dynamics, ligands placed anew, hops of anions and hops of protons. That potential was shown Mg in place of Ni, and Zn for the reacting atom. The lowest forms were then annealed and ranked again by a second learned potential, for further starts. Only forms in which every ligand is whole and bonded to the reacting atom, and no other metal atom has moved by over 1.6 Å, were counted. Those counts include a deeper search, from new starts and with more moves of anions, for the surface with 1 acac on its Ni atom and 1 H on its O atoms, the surface with 2 acac on its Ni atom and 2 H on its O atoms and the surface without its Ni atom and with 2 H in its place. The vacancy was also searched without the limit on moves, which gained 0.1 eV at most. More starts were then made from these states' forms and their relatives' (with other ligands, or more or fewer, on this slab or a like one), and most were first relaxed and ranked with a second learned potential. Such a start led DFT to the given form of [the surface with 1 acac on its Ni atom and 1 H on its O atoms] and [the surface with 2 acac on its Ni atom and 2 H on its O atoms]. This record's counts and times leave out that ranking, and the starts that weren't kept. Molecules' shapes and spins were searched with the learned potential OrbMol-v2. DFT relaxed the lowest one or few of each, and its own lowest is given. A lower form may exist.", "crystal": "The bulk crystal is NiO in the space group Fm-3m, relaxed in r²SCAN+rVV10, with a 8×8×8 mesh of k-points. It starts as an antiferromagnet, and its largest moment in μB ends at 1.7 in HSE06-D3(BJ), 1.4 in RPBE, 1.3 in rev-vdW-DF2, 1.6 in r²SCAN+rVV10 and 1.7 in ωB97M-V."}, "known_errors": ["This sort missed our check against whether acetylacetone etches oxide powders continuously, a little or not at all, which tests only an order. Over 9 cases, the energy of an atom's whole removal from one flat face in r²SCAN+rVV10 put 7 of 20 like pairs (35%) in the measured order, where the mark was 75% and chance gives 50%. So these energies alone don't tell which oxides an acid etches. No other acid was tested. Split afterwards, 4 of 6 pairs of one valence were right, but only 3 of the other 14. The likely reason is that these energies lack the entropy of the gas that is used up, and so favour a metal that takes more ligands.", "A search with twice the effort and another seed led DFT to a form of one of the changed surfaces over 0.1 eV lower in 11 of 46 repeated cases (by up to 1.33 eV). Those repeats were made without any deeper search. On halides, slabs with 1.5 to 2.1 times the atoms changed 12 cases' energies by 0.076 eV on average (2.1% of their mean size), and by at most 0.22. VASP, on the same structures and where it found the same total moments, changed 26 cases' energies by 0.035 eV on average (1.3% of their mean size), and by at most 0.18. A finer k-mesh changed 24 cases' energies by 0.007 eV on average (0.2% of their mean size), and by at most 0.08.", "With two or more ligands on the atom, one search alone can miss a far lower form. ", "Molecules and crystals passed our check of the changes between like cases, against measured or tabulated enthalpies, which include the vibrations that these energies lack. r²SCAN+rVV10's mean errors, with their shares of the enthalpies' mean size, were 0.17 eV (5%) for 19 sublimations of halides, 0.10 eV (9%) for 13 gaseous dimers and adducts, 0.31 eV (33%) for 9 gas reactions that each exchange two to four F for Cl (half of it from InF₃ alone) and 0.33 eV (35%) for 4 reactions that form gaseous acetylacetonates. In the first two groups its values mostly lie above the enthalpies. On r²SCAN+rVV10's structures the four shares were 4, 8, 50 and 52% in HSE06-D3(BJ); 11, 10, 39 and 46% in rev-vdW-DF2; 43, 42, 41 and 53% in RPBE; 4, 5, 35 and 24% in ωB97M-V.", "Energies are electronic ones, extrapolated to no smearing, with no zero-point, thermal or entropy terms and no spin–orbit coupling. They hold for this slab and coverage, and the slab's size wasn't varied for this case.", "These are differences between minima. No barrier was calculated, nor any decomposition of the ligands, and each gas is the one written molecule, though some would condense or form larger ones."], "values": [{"quantity": "energy to take up the last ligand from its acid", "definition": "[the surface with 1 acac on its Ni atom and 1 H on its O atoms] + Hacac → [the surface with 2 acac on its Ni atom and 2 H on its O atoms]", "eV": {"r²SCAN+rVV10": -1.59, "HSE06-D3(BJ)": -1.42, "rev-vdW-DF2": -1.39, "ωB97M-V": -1.42}}, {"quantity": "energy for the atom to leave with its ligands", "definition": "[the surface with 2 acac on its Ni atom and 2 H on its O atoms] → [the surface without its Ni atom and with 2 H in its place] + Ni(acac)₂", "eV": {"r²SCAN+rVV10": 2.97, "HSE06-D3(BJ)": 3.07, "rev-vdW-DF2": 1.64, "RPBE": -0.83, "ωB97M-V": 3.15}, "agreement": "The 4 methods with dispersion agree on the sign, and span 1.51 eV, or 51% of r²SCAN+rVV10's value. RPBE, without dispersion, has the opposite sign to r²SCAN+rVV10."}, {"quantity": "energy of the whole removal from this site", "definition": "[the starting surface] + 2 Hacac → [the surface without its Ni atom and with 2 H in its place] + Ni(acac)₂", "eV": {"r²SCAN+rVV10": -0.03, "HSE06-D3(BJ)": 0.43, "rev-vdW-DF2": -0.7, "RPBE": -0.39, "ωB97M-V": 0.33}, "agreement": "The 4 methods with dispersion disagree on the sign, and span 1.13 eV."}, {"quantity": "energy of the whole removal from the bulk crystal", "definition": "[one Ni atom's share of the bulk crystal] + 2 Hacac → Ni(acac)₂ + H₂O", "eV": {"r²SCAN+rVV10": 0.39, "HSE06-D3(BJ)": 0.63, "rev-vdW-DF2": -0.37, "RPBE": -0.69, "ωB97M-V": 0.58}, "agreement": "The 4 methods with dispersion disagree on the sign, and span 1.00 eV, at least twice the size of r²SCAN+rVV10's value. RPBE, without dispersion, has the opposite sign to r²SCAN+rVV10."}], "notes": ["With 2 acac, the Ni atom has moved 2.9 Å from its site, and is already partly removed.", "For Ni(acac)₂, a form whose total moment is 2 μB larger lies only 0.26 eV higher in r²SCAN+rVV10. The other methods didn't calculate it.", "HSE06-D3(BJ)'s values are less sure, since the program warned of the starting surface, the surface with 1 acac on its Ni atom and 1 H on its O atoms, the surface with 2 acac on its Ni atom and 2 H on its O atoms and the surface without its Ni atom and with 2 H in its place (dispersion reference change).", "D3's coefficients for Ni switch near these structures, by a step of about 0.08 eV for each such atom, so HSE06-D3(BJ)'s values, and any that build on them, are less sure."], "states": {"about": "All of these are r²SCAN+rVV10's, unless a key names another method. An atom's number is its place in the cell, and a bonded neighbour is any atom within about 1.3 times the sum of the covalent radii. Atoms' moments are Hirshfeld's. A slab's gap and edges are those of the whole thin slab at its k-points, surface states and underside included, so they aren't the material's own. Where a molecule has no bound empty level, its LUMO is a state of its box. The dipole is the whole cell's, and is positive where its positive end is on top. Numbers differ from state to state. Positions are those of the reacting atom, its ligands and their bonded neighbours, or of the atoms around a vacancy, with the vacuum along +z.", "each": [{"state": "the starting surface", "formula": "Ni₈₀O₈₀", "bonded_neighbours_Å": {"Ni76": "O123 2.05, O131 2.07, O142 2.07, O139 2.08, O138 2.08"}, "bonds_that_tie_it_to_the_surface_Å": {"Ni76": [2.05, 2.07, 2.07, 2.08, 2.08]}, "bader_charges_e": {"Ni76": 1.24}, "moments_muB": {"cell": 0.0, "Ni76": -1.6, "sizes on the other Ni": "1.55 to 1.60"}, "gap_eV": {"r²SCAN+rVV10": 1.92, "HSE06-D3(BJ)": 3.71}, "band_edges_from_the_vacuum_eV": {"r²SCAN+rVV10": {"highest_filled": -4.81, "lowest_empty": -2.89}, "HSE06-D3(BJ)": {"highest_filled": -5.58, "lowest_empty": -1.87}}, "dipole_e_Å": 0.0, "positions_Å": "Ni76 4.41 7.27 14.25; O123 4.41 7.30 12.20; O131 2.94 5.81 14.26; O138 2.94 8.74 14.26; O139 5.88 8.74 14.26; O142 5.88 5.81 14.26"}, {"state": "the surface with 1 acac on its Ni atom and 1 H on its O atoms", "formula": "Ni₈₀C₅H₈O₈₂", "other_starts_relaxed_by_dft_lie_higher_by_eV": [0.04, 0.04, 0.23, 0.25], "bonded_neighbours_Å": {"Ni76": "O131 2.03, O138 2.10, O123 2.10, O142 2.10, O139 2.18, O162 2.18", "H161": "O139 1.00"}, "bonds_that_tie_it_to_the_surface_Å": {"Ni76": [2.03, 2.1, 2.1, 2.1, 2.18]}, "ligands'_bonds_to_metal_atoms_Å": ["acac: O162–Ni76 2.18, O168–Ni72 2.12"], "rise_from_its_starting_place_Å": 0.08, "bader_charges_e": {"Ni76": 1.28, "O162": -1.24, "O168": -1.24, "sum over the ligands": -0.7}, "moments_muB": {"cell": 0.0, "Ni76": -1.6, "sizes on the other Ni": "1.55 to 1.60"}, "gap_eV": {"r²SCAN+rVV10": 1.92, "HSE06-D3(BJ)": 3.75}, "dipole_e_Å": 0.08}, {"state": "the surface with 2 acac on its Ni atom and 2 H on its O atoms", "formula": "Ni₈₀C₁₀H₁₆O₈₄", "other_starts_relaxed_by_dft_lie_higher_by_eV": [0.13, 0.13, 0.13, 0.25], "bonded_neighbours_Å": {"Ni76": "O169 1.96, O138 1.97, O163 1.98, O177 1.99, O183 2.01", "H161": "O139 0.97", "H162": "O131 0.97"}, "bonds_that_tie_it_to_the_surface_Å": {"Ni76": [1.97]}, "ligands'_bonds_to_metal_atoms_Å": ["acac: O163–Ni71 2.18, O163–Ni76 1.98, O169–Ni76 1.96", "acac: O177–Ni66 2.16, O177–Ni76 1.99, O183–Ni76 2.01, O183–Ni79 2.20"], "rise_from_its_starting_place_Å": 2.07, "bader_charges_e": {"Ni76": 1.31, "O163": -1.23, "O169": -1.23, "O177": -1.23, "O183": -1.23, "sum over the ligands": -1.44}, "moments_muB": {"cell": 0.0, "Ni76": -1.65, "sizes on the other Ni": "1.54 to 1.61"}, "gap_eV": {"r²SCAN+rVV10": 1.51, "HSE06-D3(BJ)": 2.82}, "band_edges_from_the_vacuum_eV": {"r²SCAN+rVV10": {"highest_filled": -3.91, "lowest_empty": -2.4}, "HSE06-D3(BJ)": {"highest_filled": -4.68, "lowest_empty": -1.86}}, "dipole_e_Å": 0.67, "positions_Å": "Ni66 1.38 7.32 14.30; Ni71 4.37 10.29 14.32; Ni76 2.90 8.70 16.31; Ni79 1.41 10.29 14.33; O131 2.89 5.72 14.36; O138 2.80 8.87 14.35; O139 5.89 8.71 14.24; H161 5.22 8.09 14.59; H162 3.33 6.18 15.09; O163 4.40 9.99 16.48; C164 5.51 9.72 17.08; C165 6.37 10.90 17.38; C166 5.92 8.44 17.45; C167 5.25 7.24 17.15; C168 5.88 5.93 17.49; O169 4.12 7.18 16.57; H170 7.35 10.62 17.77; H171 6.47 11.50 16.47; H172 5.86 11.54 18.11; H173 6.87 8.36 17.97; H174 6.12 5.44 16.54; H175 6.78 6.03 18.10; H176 5.15 5.30 18.01; O177 1.41 7.39 16.46; C178 0.31 7.59 17.09; C179 -0.49 6.37 17.41; C180 -0.16 8.85 17.47; C181 0.45 10.07 17.14; C182 -0.22 11.36 17.49; O183 1.56 10.18 16.52; H184 -1.44 6.60 17.88; H185 0.11 5.72 18.06; H186 -0.65 5.82 16.48; H187 -1.09 8.89 18.01; H188 0.46 11.98 18.08; H189 -1.16 11.22 18.03; H190 -0.41 11.90 16.55"}, {"state": "Hacac", "formula": "C₅H₈O₂", "bonded_neighbours_Å": {"H1": "O8 1.03"}, "bader_charges_e": {"H1": 0.65, "O8": -1.2}}, {"state": "the surface without its Ni atom and with 2 H in its place", "formula": "Ni₇₉H₂O₈₀", "other_starts_relaxed_by_dft_lie_higher_by_eV": [0.19], "bonded_neighbours_Å": {"H160": "O138 0.97", "H161": "O130 0.97", "O130": "H161 0.97, Ni52 2.09, Ni53 2.14, Ni66 2.16, Ni54 2.16", "O138": "H160 0.97, Ni73 2.09, Ni72 2.13, Ni71 2.15, Ni77 2.18", "O122": "Ni45 1.98, Ni52 2.02, Ni73 2.02, Ni70 2.05, Ni76 2.05", "O141": "Ni59 1.97, Ni77 2.04, Ni70 2.04, Ni54 2.04", "O137": "Ni78 1.96, Ni71 2.04, Ni76 2.04, Ni66 2.04"}, "moments_muB": {"cell": 2.0, "sizes on the other Ni": "1.54 to 1.61"}, "gap_eV": {"r²SCAN+rVV10": 1.74, "HSE06-D3(BJ)": 3.6}, "dipole_e_Å": 0.1, "positions_Å": "O122 4.41 7.29 12.10; O130 2.94 5.82 14.30; O137 2.82 8.86 14.29; O138 5.87 8.75 14.29; O141 5.99 5.70 14.28; H160 5.27 8.11 14.70; H161 3.56 6.43 14.72"}, {"state": "Ni(acac)₂", "formula": "NiC₁₀H₁₄O₄", "other_starts_relaxed_by_dft_lie_higher_by_eV": [0.26], "bonded_neighbours_Å": {"Ni1": "O2 1.83, O22 1.83, O8 1.83, O16 1.83"}, "bader_charges_e": {"Ni1": 1.12, "O2": -1.15, "O8": -1.15, "O16": -1.15, "O22": -1.15}, "homo_lumo_gap_eV": {"r²SCAN+rVV10": 2.27, "HSE06-D3(BJ)": 4.25}, "positions_Å": "Ni1 9.99 9.51 11.00; O2 8.49 8.48 10.81; C3 7.89 8.23 9.72; C4 6.68 7.36 9.86; C5 8.28 8.70 8.46; C6 9.40 9.51 8.29; C7 9.79 9.99 6.93; O8 10.17 9.90 9.23; H9 6.19 7.17 8.91; H10 5.97 7.83 10.54; H11 6.97 6.41 10.32; H12 7.70 8.42 7.60; H13 9.11 9.63 6.16; H14 10.80 9.66 6.70; H15 9.80 11.09 6.92; O16 11.50 10.53 11.20; C17 12.10 10.78 12.29; C18 13.31 11.66 12.15; C19 11.71 10.31 13.54; C20 10.59 9.50 13.72; C21 10.20 9.01 15.08; O22 9.82 9.11 12.78; H23 13.02 12.61 11.69; H24 13.80 11.84 13.10; H25 14.02 11.18 11.46; H26 12.29 10.59 14.41; H27 9.19 9.34 15.31; H28 10.19 7.92 15.09; H29 10.88 9.37 15.85"}, {"state": "H₂O", "formula": "H₂O", "bonded_neighbours_Å": {"H1": "O2 0.96"}, "bader_charges_e": {"H1": 0.57, "O2": -1.14}}]}, "run_times": ["r²SCAN+rVV10 relaxation in our DFT code, with the learned potential PET-MAD choosing the steps, 16 runs (160 to 190 atoms): 328 to 1,706 s each on 16 vCPUs (AMD EPYC, AMD EPYC 9755).", "r²SCAN+rVV10 single point in our DFT code, with a search for lower electronic states, 15 runs (160 to 190 atoms): 174 to 567 s each on 16 vCPUs (AMD EPYC, AMD EPYC 9755).", "search for low forms with the learned potential PET-MAD and D3(BJ), 8 runs (161 to 190 atoms): 1,776 to 6,105 s each on 16 vCPUs (AMD EPYC, Intel Xeon).", "search for low forms with the learned potential PET-MAD and D3(BJ) (160 atoms): 2,071 s on 32 vCPUs (AMD EPYC).", "rev-vdW-DF2 single point in our DFT code, with a search for lower electronic states, 5 runs (160 to 190 atoms): 80 to 516 s each on 16 vCPUs (AMD EPYC, AMD EPYC 9755).", "RPBE single point in our DFT code, with a search for lower electronic states, 5 runs (160 to 190 atoms): 66 to 227 s each on 16 vCPUs (AMD EPYC, AMD EPYC 9755).", "HSE06-D3(BJ) single point in our DFT code, with a search for lower electronic states, 2 runs (160 to 161 atoms): 31 to 34 s each on one H200.", "ωB97M-V single point in our DFT code, with a search for lower electronic states, 2 runs (160 to 161 atoms): 80 to 82 s each on one H200.", "anneals by molecular dynamics, and relaxations with a learned potential, and not DFT, 4 runs (161 to 190 atoms): 120 to 135 s each on one shared H100.", "HSE06-D3(BJ) single point in our DFT code, with a search for lower electronic states, 3 runs (161 to 190 atoms): 36 to 43 s each on one H100.", "ωB97M-V single point in our DFT code, with a search for lower electronic states, 3 runs (161 to 190 atoms): 92 to 115 s each on one H100.", "search for a molecule's low forms with the learned potential OrbMol-v2, 3 runs (3 to 29 atoms): 8 to 1,037 s each on 8 vCPUs (AMD EPYC).", "r²SCAN+rVV10 relaxation of a molecule in our DFT code, with the learned potential OrbMol-v2 choosing the steps, 5 runs (3 to 29 atoms): 14 to 1,921 s each on 16 vCPUs (AMD EPYC).", "r²SCAN+rVV10 single point of a molecule in our DFT code, with a search for lower electronic states, 2 runs (3 to 15 atoms): 32 to 48 s each on 8 vCPUs (AMD EPYC).", "rev-vdW-DF2 single point of a molecule in our DFT code, with a search for lower electronic states, 2 runs (3 to 15 atoms): 18 to 30 s each on 8 vCPUs (AMD EPYC).", "RPBE single point of a molecule in our DFT code, with a search for lower electronic states, 2 runs (3 to 15 atoms): 11 to 18 s each on 8 vCPUs (AMD EPYC).", "HSE06-D3(BJ) single point of a molecule in our DFT code, with a search for lower electronic states (15 atoms): 13 s on one H200.", "ωB97M-V single point of a molecule in our DFT code, with a search for lower electronic states (15 atoms): 21 s on one H200.", "r²SCAN+rVV10 single point of a molecule in our DFT code, with a search for lower electronic states, 2 runs (29 atoms): 105 to 143 s each on 16 vCPUs (AMD EPYC).", "rev-vdW-DF2 single point of a molecule in our DFT code, with a search for lower electronic states (29 atoms): 65 s on 16 vCPUs (AMD EPYC).", "RPBE single point of a molecule in our DFT code, with a search for lower electronic states (29 atoms): 30 s on 16 vCPUs (AMD EPYC).", "HSE06-D3(BJ) single point of a molecule in our DFT code, with a search for lower electronic states (29 atoms): 38 s on one H100.", "ωB97M-V single point of a molecule in our DFT code, with a search for lower electronic states (29 atoms): 172 s on one H100.", "HSE06-D3(BJ) single point of a molecule in our DFT code, with a search for lower electronic states (3 atoms): 20 s on 8 vCPUs (AMD EPYC).", "ωB97M-V single point of a molecule in our DFT code, with a search for lower electronic states (3 atoms): 66 s on 8 vCPUs (AMD EPYC).", "r²SCAN+rVV10 single point of the bulk crystal in our DFT code, with a search for lower electronic states (4 atoms): 8 s on 16 vCPUs (AMD EPYC).", "rev-vdW-DF2 single point of the bulk crystal in our DFT code, with a search for lower electronic states (4 atoms): 5 s on 16 vCPUs (AMD EPYC).", "RPBE single point of the bulk crystal in our DFT code, with a search for lower electronic states (4 atoms): 6 s on 16 vCPUs (AMD EPYC).", "HSE06-D3(BJ) single point of the bulk crystal in our DFT code, with a search for lower electronic states (4 atoms): 15 s on one H100.", "ωB97M-V single point of the bulk crystal in our DFT code, with a search for lower electronic states (4 atoms): 19 s on one H100."]}